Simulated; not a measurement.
{"material": "Re(0001) on MgWO₄(010) (wolframite structure)", "family": "metal films on oxides and halides", "design": {"metal": "Re(0001)", "substrate": "MgWO4(010)"}, "interface": "Re(0001) on MgWO₄(010) (wolframite structure)", "metal_structure": "hcp", "model": "A clean film on a clean face, at 0 K. It is strained to a common cell with at least six of its atoms to a layer, and never to a smaller one or a multiple of that, even where the two lattices match, so it usually meets the face at many different sites. The work of adhesion is the work to part them, or twice the metal's surface energy if that is less. The contact angle follows from it by the Young–Dupré equation.", "method": "r²SCAN+rVV10 with PAW at 450 eV, in the DFT code. The learned potential PET-MAD searched for the face's reconstruction and the film's placing, and DFT relaxed the lowest that it found, with the ceramic's lower half held and the film's outer layers rigid. There is no dipole correction. Each material's crystal and surface energy, and an insulator's band edges, were calculated once beforehand, and aren't among this design's timed runs.", "check_against_measurements": {"summary": "The work of adhesion was compared with published wetting, mostly read at second hand (Harding 1970, Ogino 1973, Li 1992, Gladkikh 2015, and others). Nearly all is of liquid drops, whose works were divided by 0.78, the median ratio of the liquids' measured tensions to the calculated surface energies. On 46 pairs, changes were 0.73 J/m² off, against 0.84 for predicting none, but changes of substrate alone were no better than predicting none, and Fe, Co and Ni on silica came out about 1 J/m² too low. So the least change is supported only for a change of metal. A single contact angle, fitted to all pairs, does better, at 0.60. Pairs that reacted in the laboratory were left out, though some are allowed here, such as Ti on MgO. The angle was not scored, and the height and the barrier are unchecked. Three pairs that were found later, on Y₂O₃ and BaTiO₃, were missed by 0.4 to 0.6 J/m², and leave those figures nearly as they are. Only 16 of the listed crystals were compared, so the rest are unchecked, as are films of Sb, Bi and compounds.", "properties": {"work of adhesion": {"bar": "missed, with an error in a change of 0.73 J/m² where at most 0.45 was allowed, and 73% of signs right where 80% were needed", "least_change_taken_as_resolved": "0.8 J/m²"}}, "failed": {"a work of adhesion's change between two substrates": "an error in a change of 0.68 J/m², against a bar of 0.45 and 0.60 for predicting no change"}}, "warnings": ["A barrier below about 1 eV may be no barrier at all, since r²SCAN's Fermi level stops near its own conduction edge, which lies up to 0.8 eV below HSE06's.", "There is no Hubbard U, and no spin unless the metal is a magnet, so electrons that pass to the oxide's cations are poorly described."], "work_of_adhesion_J_per_m2": 1.07, "work_to_part_J_per_m2": 1.07, "work_to_part_before_sides_relax_J_per_m2": 1.29, "work_to_part_by_PET_MAD_J_per_m2": 0.92, "given_back_as_sides_relax_J_per_m2": {"film": 0.08, "ceramic": 0.13}, "contact_angle_degrees": 132, "metal_surface_energy_J_per_m2": 3.21, "ceramic_surface_energy_mean_of_both_faces_J_per_m2": 0.84, "first_layer_above_highest_ceramic_atom_angstrom": 2.17, "first_layer_to_nearest_ceramic_atom": {"Re–O": {"least_angstrom": 2.17, "mean_angstrom": 2.59, "film_atoms": 10, "film_atoms_near_the_least": 6, "near_means_within_angstrom": 0.35}, "Re–Mg": {"least_angstrom": 2.89, "mean_angstrom": 3.2, "film_atoms": 10, "film_atoms_near_the_least": 6, "near_means_within_angstrom": 0.35}, "Re–W": {"least_angstrom": 3.58, "mean_angstrom": 3.82, "film_atoms": 10, "film_atoms_near_the_least": 6, "near_means_within_angstrom": 0.35}}, "in_the_top_angstrom_of_a_cell_of_the_bare_face": "2 O and 1 Mg", "area_angstrom2": 68.8, "film_principal_strains": [0.0313, 0.0164], "angle_as_laid_between_film_shortest_in_plane_bond_and_face_shortest_repeat_degrees": 0.0, "k_mesh": [5, 2, 1], "electron_barrier_with_HSE06_edges_eV": 0.71, "ceramic_HSE06_gap_on_its_mesh_eV": 4.88, "barrier_range_over_the_middle_atoms_eV": 0.21, "barrier_definition": "The bulk's HSE06 conduction edge, lined up on the electrostatic potential at the slab's middle atoms, less the slab's r²SCAN+rVV10 Fermi level. The range is the span of those atoms' line-ups. That span is between single sites of a thin, relaxed slab, and isn't the mean's error. In 173 test designs the innermost atoms alone moved the mean by at most about 0.25 eV.", "bulk_HSE06_and_r2SCAN_edges_seconds_on_16_CPUs": 31, "crystals": ["MgWO₄ is indexed in P2/c, with a = 4.668 Å, b = 5.663 Å, c = 4.911 Å, β = 90.5°, as DFT relaxed it. It started from the Crystallography Open Database's entry 9013903, which PET-MAD relaxed first."], "structure_relaxed_by_PET_MAD": {"cell_angstrom": [[-4.911, 0.0, 0.0], [0.115, -14.005, 0.0], [0.0, 0.0, 29.778]], "elements": ["O", "O", "O", "O", "O", "O", "Mg", "Mg", "Mg", "W", "W", "W", "O", "O", "O", "O", "O", "O", "O", "O", "O", "O", "O", "O", "W", "W", "W", "Mg", "Mg", "Mg", "O", "O", "O", "O", "O", "O", "O", "O", "O", "O", "O", "O", "Mg", "Mg", "Mg", "W", "W", "W", "O", "O", "O", "O", "O", "O", "O", "O", "O", "O", "O", "O", "W", "W", "W", "Mg", "Mg", "Mg", "O", "O", "O", "O", "O", "O", "Re", "Re", "Re", "Re", "Re", "Re", "Re", "Re", "Re", "Re", "Re", "Re", "Re", "Re", "Re", "Re", "Re", "Re", "Re", "Re", "Re", "Re", "Re", "Re", "Re", "Re", "Re", "Re", "Re", "Re", "Re", "Re", "Re", "Re", "Re", "Re", "Re", "Re", "Re", "Re"], "positions_angstrom": [[-2.027, -8.118, 5.506], [-2.065, -3.45, 5.506], [-1.988, -12.786, 5.506], [-0.29, -5.864, 5.5], [-0.328, -1.196, 5.5], [-0.251, -10.532, 5.5], [-3.593, -9.325, 6.029], [-3.632, -4.656, 6.029], [-3.555, -13.993, 6.029], [-1.159, -6.986, 6.571], [-1.197, -2.318, 6.571], [-1.121, -11.654, 6.571], [-4.56, -8.025, 7.076], [-4.599, -3.357, 7.076], [-4.522, -12.694, 7.076], [-2.674, -5.964, 7.076], [-2.712, -1.295, 7.076], [-2.636, -10.632, 7.076], [-0.244, -5.981, 8.261], [-0.282, -1.312, 8.261], [-0.205, -10.649, 8.261], [-2.093, -8.019, 8.265], [-2.131, -3.351, 8.265], [-2.054, -12.688, 8.265], [-3.622, -7.005, 8.715], [-3.661, -2.337, 8.715], [-3.584, -11.674, 8.715], [-1.151, -9.337, 9.537], [-1.189, -4.668, 9.537], [-1.228, 0.0, 9.537], [-2.893, -5.802, 9.818], [-2.931, -1.134, 9.818], [-2.855, -10.47, 9.818], [-4.358, -8.203, 9.818], [-4.396, -3.535, 9.818], [-4.32, -12.871, 9.818], [-1.906, -8.2, 11.207], [-1.937, -3.532, 11.248], [-1.875, -12.86, 11.183], [-0.431, -5.807, 11.194], [-0.481, -1.135, 11.246], [-0.396, -10.469, 11.209], [-3.608, -9.335, 11.429], [-3.648, -4.661, 11.431], [-3.68, -0.01, 11.428], [-1.163, -7.001, 12.292], [-1.206, -2.336, 12.345], [-1.143, -11.673, 12.286], [-4.542, -8.023, 12.768], [-4.563, -3.34, 12.807], [-4.511, -12.703, 12.744], [-2.704, -5.968, 12.748], [-2.76, -1.313, 12.801], [-2.672, -10.64, 12.766], [-0.232, -5.932, 13.904], [-0.301, -1.307, 14.016], [-0.198, -10.63, 13.948], [-2.104, -8.039, 13.952], [-2.103, -3.33, 14.024], [-2.066, -12.736, 13.89], [-3.616, -6.958, 14.343], [-3.654, -2.305, 14.417], [-3.595, -11.703, 14.332], [-1.15, -9.336, 15.107], [-1.17, -4.677, 15.113], [-1.224, 0.047, 15.11], [-2.736, -5.904, 15.537], [-2.892, -1.13, 15.618], [-2.694, -10.711, 15.587], [-4.507, -7.978, 15.584], [-4.411, -3.482, 15.624], [-4.463, -12.742, 15.552], [-4.888, -1.649, 17.803], [-2.428, -3.034, 17.803], [-4.827, -4.342, 17.689], [-2.414, -5.833, 17.644], [-4.832, -7.304, 17.7], [-2.388, -8.63, 17.82], [-4.785, -10.024, 17.819], [-2.348, -11.338, 17.689], [-4.774, -12.83, 17.658], [-2.484, -0.343, 17.674], [-1.616, -1.606, 19.836], [-4.052, -3.039, 19.866], [-1.559, -4.45, 19.797], [-4.004, -5.828, 19.746], [-1.547, -7.204, 19.802], [-4.021, -8.607, 19.868], [-1.543, -10.05, 19.837], [-3.956, -11.464, 19.795], [-1.5, -12.836, 19.76], [-4.059, -0.204, 19.8], [-4.876, -1.628, 22.053], [-2.409, -3.029, 22.053], [-4.853, -4.429, 22.053], [-2.386, -5.83, 22.053], [-4.83, -7.23, 22.053], [-2.364, -8.631, 22.053], [-4.807, -10.031, 22.053], [-2.341, -11.432, 22.053], [-4.784, -12.832, 22.053], [-2.432, -0.228, 22.053], [-1.602, -1.628, 24.278], [-4.046, -3.029, 24.278], [-1.579, -4.429, 24.278], [-4.023, -5.83, 24.278], [-1.556, -7.23, 24.278], [-4.0, -8.631, 24.278], [-1.534, -10.031, 24.278], [-3.977, -11.432, 24.278], [-1.511, -12.832, 24.278], [-4.069, -0.228, 24.278]]}, "structure_relaxed_by_DFT": {"cell_angstrom": [[-4.911, 0.0, 0.0], [0.115, -14.005, 0.0], [0.0, 0.0, 29.778]], "elements": ["O", "O", "O", "O", "O", "O", "Mg", "Mg", "Mg", "W", "W", "W", "O", "O", "O", "O", "O", "O", "O", "O", "O", "O", "O", "O", "W", "W", "W", "Mg", "Mg", "Mg", "O", "O", "O", "O", "O", "O", "O", "O", "O", "O", "O", "O", "Mg", "Mg", "Mg", "W", "W", "W", "O", "O", "O", "O", "O", "O", "O", "O", "O", "O", "O", "O", "W", "W", "W", "Mg", "Mg", "Mg", "O", "O", "O", "O", "O", "O", "Re", "Re", "Re", "Re", "Re", "Re", "Re", "Re", "Re", "Re", "Re", "Re", "Re", "Re", "Re", "Re", "Re", "Re", "Re", "Re", "Re", "Re", "Re", "Re", "Re", "Re", "Re", "Re", "Re", "Re", "Re", "Re", "Re", "Re", "Re", "Re", "Re", "Re", "Re", "Re"], "positions_angstrom": [[-2.027, -8.118, 5.506], [-2.065, -3.45, 5.506], [-1.988, -12.786, 5.506], [-0.29, -5.864, 5.5], [-0.328, -1.196, 5.5], [-0.251, -10.532, 5.5], [-3.593, -9.325, 6.029], [-3.632, -4.656, 6.029], [-3.555, -13.993, 6.029], [-1.159, -6.986, 6.571], [-1.197, -2.318, 6.571], [-1.121, -11.654, 6.571], [-4.56, -8.025, 7.076], [-4.599, -3.357, 7.076], [-4.522, -12.694, 7.076], [-2.674, -5.964, 7.076], [-2.712, -1.295, 7.076], [-2.636, -10.632, 7.076], [-0.244, -5.981, 8.261], [-0.282, -1.312, 8.261], [-0.205, -10.649, 8.261], [-2.093, -8.019, 8.265], [-2.131, -3.351, 8.265], [-2.054, -12.688, 8.265], [-3.622, -7.005, 8.715], [-3.661, -2.337, 8.715], [-3.584, -11.674, 8.715], [-1.151, -9.337, 9.537], [-1.189, -4.668, 9.537], [-1.228, 0.0, 9.537], [-2.893, -5.802, 9.818], [-2.931, -1.134, 9.818], [-2.855, -10.47, 9.818], [-4.358, -8.203, 9.818], [-4.396, -3.535, 9.818], [-4.32, -12.871, 9.818], [-1.904, -8.205, 11.181], [-1.945, -3.532, 11.215], [-1.875, -12.87, 11.182], [-0.436, -5.808, 11.181], [-0.478, -1.136, 11.217], [-0.399, -10.475, 11.179], [-3.607, -9.337, 11.46], [-3.65, -4.667, 11.472], [-3.68, -0.011, 11.472], [-1.161, -7.014, 12.287], [-1.214, -2.334, 12.325], [-1.147, -11.662, 12.285], [-4.536, -8.026, 12.73], [-4.578, -3.352, 12.766], [-4.52, -12.706, 12.728], [-2.704, -5.982, 12.728], [-2.757, -1.32, 12.775], [-2.685, -10.656, 12.73], [-0.231, -5.947, 13.904], [-0.315, -1.325, 13.987], [-0.242, -10.649, 13.919], [-2.084, -8.044, 13.919], [-2.114, -3.361, 13.973], [-2.077, -12.738, 13.909], [-3.611, -6.975, 14.35], [-3.672, -2.352, 14.403], [-3.612, -11.715, 14.339], [-1.171, -9.352, 15.105], [-1.175, -4.684, 15.101], [-1.25, 0.008, 15.114], [-2.73, -5.901, 15.502], [-2.921, -1.185, 15.581], [-2.812, -10.592, 15.505], [-4.458, -8.086, 15.492], [-4.421, -3.536, 15.562], [-4.461, -12.774, 15.528], [-4.868, -1.612, 17.825], [-2.39, -3.014, 17.82], [-4.795, -4.336, 17.695], [-2.416, -5.839, 17.675], [-4.815, -7.279, 17.713], [-2.374, -8.612, 17.821], [-4.774, -10.025, 17.811], [-2.336, -11.374, 17.714], [-4.768, -12.814, 17.673], [-2.471, -0.299, 17.719], [-1.592, -1.601, 19.831], [-4.042, -3.039, 19.847], [-1.563, -4.44, 19.781], [-4.017, -5.818, 19.769], [-1.542, -7.2, 19.792], [-4.009, -8.602, 19.847], [-1.524, -10.034, 19.82], [-3.965, -11.445, 19.801], [-1.504, -12.821, 19.767], [-4.06, -0.191, 19.809], [-4.844, -1.63, 22.065], [-2.378, -3.03, 22.065], [-4.821, -4.431, 22.065], [-2.355, -5.831, 22.065], [-4.798, -7.232, 22.065], [-2.332, -8.632, 22.065], [-4.776, -10.033, 22.065], [-2.309, -11.433, 22.065], [-4.753, -12.834, 22.065], [-2.4, -0.229, 22.065], [-1.57, -1.63, 24.29], [-4.014, -3.03, 24.29], [-1.548, -4.431, 24.29], [-3.991, -5.831, 24.29], [-1.525, -7.232, 24.29], [-3.968, -8.632, 24.29], [-1.502, -10.033, 24.29], [-3.946, -11.433, 24.29], [-1.479, -12.834, 24.29], [-4.037, -0.229, 24.29]]}, "run_times": ["search of a film's placings with PET-MAD (112 atoms): 86 s on 16 vCPUs (AMD EPYC).", "r²SCAN+rVV10 relaxation of a slab, 5 runs (40 to 112 atoms): 39 to 416 s each on 16 vCPUs (AMD EPYC, Intel Xeon).", "r²SCAN+rVV10 levels of a slab (112 atoms): 76 s on 16 vCPUs (Intel Xeon)."]}